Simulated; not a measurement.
{"formula": "Tl2MnBr3F", "space_group": "Immm", "property": "effective masses", "method": {"name": "r²SCAN+U+rVV10 without spin–orbit coupling or phonons, as the bare bands' conductivity masses, averaged over each edge's carriers at 300 K", "program": "The DFT code and BoltzTraP2 26.3.1", "known_error": "We have no test on magnets, whose masses depend strongly on the functional and the U."}, "notes": ["A carrier's mass is the harmonic mean over directions.", "The distance to the next band is the least at one k-point, among the states within 0.1 eV of the edge.", "Spin–orbit coupling on its heavy atoms can change the masses markedly.", "The moments are held in their order, which a real crystal may have lost at 300 K. Another order, even of nearly the same energy, can halve or double a heavy mass.", "Values are capped at 50 mₑ. A heavier mass is only rough, and the interpolation's noise can make it far too light.", "These masses can depend strongly on the U, and with the same U two codes differed by a quarter in one of our tests. Real carriers in such a crystal may hop as small polarons, which are left out.", "The remaining notes are on the crystal's structure and ground state.", "In our tests on five chlorides and bromides, the gap in r²SCAN with a U was up to 1.5 eV too narrow. We have tested no fluoride, whose gap may be several eV too narrow.", "With spin–orbit coupling a gap in r²SCAN+U+rVV10 is usually too narrow, so it needn't be nearer the real one than the gap without.", "r²SCAN+U+rVV10 can choose the wrong magnetic order, or give one to a crystal that really has none."], "values": {"electron_mass_mₑ": 0.39, "electron_masses_by_direction_mₑ": {"along a": 0.23, "along b": 0.3, "along c": "over 50"}, "electron_density_of_states_mass_mₑ": 1.1, "effective_density_of_conduction_states_at_300_K_per_cm3": 3e+19, "distance_to_the_next_conduction_band_of_its_spin_eV": 0.81, "hole_mass_mₑ": 0.67, "hole_masses_by_direction_mₑ": {"along b": 0.41, "along a": 0.67, "along c": 1.9}, "hole_density_of_states_mass_mₑ": 1.1, "effective_density_of_valence_states_at_300_K_per_cm3": 3.1e+19, "distance_to_the_next_valence_band_of_its_spin_eV": 0.12}, "structure": {"cell": {"a": 4.062, "b": 5.399, "c": 17.322}, "sites": [["Tl", "4i", 0, 0, 0.3492], ["Mn", "2a", 0, 0, 0], ["Br", "2d", 0.5, 0, 0.5], ["Br", "4i", 0, 0, 0.1587], ["F", "2b", 0, 0.5, 0.5]], "relaxed_in": "r²SCAN+U+rVV10 (U = 1.7 eV on Mn)", "starting_structure": "a calculated one from the Alexandria database"}, "ground_state": {"method": "r²SCAN+U+rVV10", "program": "dft", "energy_above_hull_meV_per_atom": 28, "magnetic_order": "antiferromagnetic"}, "notes_on_the_results": {"notes": ["Electrons: 0.23 mₑ along a, 0.30 along b and 200 along c, with a harmonic mean of 0.39. Their density-of-states mass, with all bands and valleys, is 1.13 mₑ. At the edge's own wavevector, the next band of its spin lies 0.95 eV higher. Among the states within 0.1 eV of the edge, that vertical distance falls to about 0.81 eV.", "The magnetic cell is twice as large as the crystal's primitive cell. That folds the bands, so the next band can be the same one, brought from another wavevector."]}, "run_times": {"this_property": ["r²SCAN+U+rVV10 single point with band energies, 6 runs (14 atoms, 144 k-points, spin-polarised): from 41 s (bands at 134 k-points) to 64 s (bands at 320 k-points) on 16 vCPUs (Intel Xeon), summing to 5.2 min.", "BoltzTraP2, band interpolation and Boltzmann transport (14 atoms, 8 bands, 680 irreducible k-points): 36 s on 4 vCPUs (AMD EPYC).", "Together these used 85 vCPU-minutes."]}}